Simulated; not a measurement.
{"formula": "CsSc(SeO3)2", "space_group": "Pnma", "property": "the gap, split-off energies, and Rashba and valley splittings of an insulator", "method": {"name": "a study of the band edges with spin–orbit coupling, starting from the crystal as relaxed in r²SCAN", "program": "dft", "settings": {"functional": "r2SCAN"}, "run_in": "r²SCAN with spin–orbit coupling", "as_run": ["The DFT code calculated the crystal again in r²SCAN with spin–orbit coupling, self-consistently and with no atom moved."], "in_general": "The DFT code finds the band edges self-consistently with spin–orbit coupling, on the ground state's structure. A Rashba or other linear coefficient is half the slope at which the spins' branches part, from where time reversal joins them. In r²SCAN, split-off energies lie typically 5% under the measurements in Carrier and Wei (arXiv:cond-mat/0403409). One giant Rashba splitting matches Sakano's photoemission (arXiv:1205.3005). The gaps are too narrow. The DFT code gives the levels and spins. Our own scripts take their differences and slopes, and take the crystal field out of a split-off energy by Hopfield's model."}, "notes": ["The DFT code calculated the crystal again in r²SCAN with spin–orbit coupling, self-consistently and with no atom moved.", "The crystal has an inversion, which with time reversal keeps every level twofold, so no band's spins are split."], "structure": {"cell": {"a": 17.629, "b": 5.629, "c": 7.015}, "sites": [["Cs", "4c", 0.1064, 0.25, 0.1299], ["Sc", "4c", 0.3705, 0.25, 0.1465], ["Se", "4c", 0.0314, 0.25, 0.6091], ["Se", "4c", 0.2505, 0.25, 0.5844], ["O", "4c", 0.315, 0.25, 0.405], ["O", "4c", 0.4348, 0.25, 0.8848], ["O", "8d", 0.0524, 0.0139, 0.7518], ["O", "8d", 0.1953, 0.0164, 0.5209]], "relaxed_in": "r²SCAN", "starting_structure": "a measured one from the Crystallography Open Database"}, "values": {"band_gap_with_spin–orbit_coupling_in_r²SCAN_in_eV": 4.76, "split-off_energy_of_the_valence_edge_in_r²SCAN_in_eV": null, "spin_splitting_at_the_valence_edge_in_r²SCAN_in_meV": 0, "linear_coefficient_of_the_valence_edge's_spin_splitting_in_r²SCAN_in_eV_Å": 0, "share_of_Rashba's_pattern_in_the_valence_edge's_spins_in_r²SCAN_in_%": 0, "share_of_the_valence_edge's_spins_on_one_axis_in_r²SCAN_in_%": null, "overall_share_of_the_valence_edge's_spins_on_one_axis_in_r²SCAN_in_%": null, "split-off_energy_of_the_conduction_edge_in_r²SCAN_in_eV": null, "spin_splitting_at_the_conduction_edge_in_r²SCAN_in_meV": 0, "linear_coefficient_of_the_conduction_edge's_spin_splitting_in_r²SCAN_in_eV_Å": 0, "share_of_Rashba's_pattern_in_the_conduction_edge's_spins_in_r²SCAN_in_%": 0, "share_of_the_conduction_edge's_spins_on_one_axis_in_r²SCAN_in_%": null, "overall_share_of_the_conduction_edge's_spins_on_one_axis_in_r²SCAN_in_%": null, "valley_splitting_of_the_valence_edge_in_r²SCAN_in_meV": 0}, "notes_on_the_results": {"notes": ["Band gap with the coupling: 4.76 eV, indirect, from a point near k = (0, 0.25, 0.25) to the zone-boundary point k = (0, 0.5, 0.5), against 4.76 eV without it. At the conduction edge's k-point the direct gap is only 36 meV wider. Here k is in the reciprocal axes of the conventional cell.", "Without the coupling, neither edge is a threefold level that lies clear of the other bands, so no split-off energy is given."]}, "run_times": {"this_calculation": ["r²SCAN+SOC single point with band energies (40 atoms, 16 k-points, with a search for the band edges over many further k-points): 45 s on 16 vCPUs (AMD EPYC)."]}}